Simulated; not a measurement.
{"formula": "Dy2B4O9", "space_group": "P-1", "property": "infrared spectrum", "method": {"name": "r²SCAN, from the harmonic vibrations at Γ and the Born charges", "program": "our DFT code", "known_error": "In our tests of r²SCAN on 200 measured infrared and Raman lines of 41 crystals, half of the frequencies were within 1.6% and nine in ten within 7%, soft ones worst, but no intensity was compared with a measurement; none of those tests used our PAW files with 4f in the core."}, "notes": ["By symmetry, the optical modes are 45Ag, seen in Raman spectra alone; and 42Au, seen in infrared spectra alone.", "Only a few kinds of bond are examined in naming a mode's motion, so it may also stretch others.", "The lines are at their harmonic, transverse frequencies. Stability away from Γ wasn't calculated. Intensities are areas, averaged over directions and for a mole of the formula as it's written. A relative one has the largest as 100, and is null where symmetry forbids the line. Only the main shares of the kinetic energy are given.", "The remaining notes are on the crystal's structure and ground state.", "The measured crystal that matches it was made under high pressure, and may be only metastable at normal pressure.", "Dy is calculated as trivalent, with its 4f electrons held in the core, so their moment and levels are left out. Its PAW file is pslibrary's, regenerated with an added f projector that was set by agreement with VASP.", "The gap in r²SCAN is usually too narrow, but the 4f levels that are left out, above all Pr's and Tb's, can really lie inside a wide gap, and make the real one narrower still."], "caution": "Some of these results are doubtful; see the notes after them.", "values": {"infrared_active_lines": 42, "strongest_line_cm-1": 950, "its_intensity_km_per_mol": 1252, "total_intensity_km_per_mol": 13909, "highest_polar_longitudinal_frequency_cm-1": 1439, "lines": [{"frequency_cm-1": 100, "symmetry": "Ag", "relative_intensity": null, "raman_active": true, "kinetic_energy": "Dy 97%"}, {"frequency_cm-1": 107, "symmetry": "Ag", "relative_intensity": null, "raman_active": true, "kinetic_energy": "Dy 96%"}, {"frequency_cm-1": 117, "symmetry": "Ag", "relative_intensity": null, "raman_active": true, "kinetic_energy": "Dy 98%"}, {"frequency_cm-1": 121, "symmetry": "Au", "relative_intensity": 6, "raman_active": false, "kinetic_energy": "Dy 77%, O 20%"}, {"frequency_cm-1": 126, "symmetry": "Au", "relative_intensity": 4, "raman_active": false, "kinetic_energy": "Dy 93%"}, {"frequency_cm-1": 127, "symmetry": "Ag", "relative_intensity": null, "raman_active": true, "kinetic_energy": "Dy 95%"}, {"frequency_cm-1": 133, "symmetry": "Au", "relative_intensity": 2, "raman_active": false, "kinetic_energy": "Dy 90%"}, {"frequency_cm-1": 146, "symmetry": "Ag", "relative_intensity": null, "raman_active": true, "kinetic_energy": "Dy 82%, O 16%"}, {"frequency_cm-1": 159, "symmetry": "Ag", "relative_intensity": null, "raman_active": true, "kinetic_energy": "Dy 91%"}, {"frequency_cm-1": 161, "symmetry": "Au", "relative_intensity": 17, "raman_active": false, "kinetic_energy": "Dy 53%, O 37%"}, {"frequency_cm-1": 169, "symmetry": "Ag", "relative_intensity": null, "raman_active": true, "kinetic_energy": "O 78%"}, {"frequency_cm-1": 173, "symmetry": "Au", "relative_intensity": 25, "raman_active": false, "kinetic_energy": "O 52%, Dy 35%"}, {"frequency_cm-1": 195, "symmetry": "Au", "relative_intensity": 23, "raman_active": false, "kinetic_energy": "O 62%, Dy 25%"}, {"frequency_cm-1": 210, "symmetry": "Ag", "relative_intensity": null, "raman_active": true, "kinetic_energy": "O 78%, B 20%"}, {"frequency_cm-1": 214, "symmetry": "Au", "relative_intensity": 8, "raman_active": false, "kinetic_energy": "O 90%"}, {"frequency_cm-1": 239, "symmetry": "Ag", "relative_intensity": null, "raman_active": true, "kinetic_energy": "O 82%"}, {"frequency_cm-1": 241, "symmetry": "Au", "relative_intensity": 16, "raman_active": false, "kinetic_energy": "O 76%"}, {"frequency_cm-1": 253, "symmetry": "Ag", "relative_intensity": null, "raman_active": true, "kinetic_energy": "O 80%"}, {"frequency_cm-1": 261, "symmetry": "Ag", "relative_intensity": null, "raman_active": true, "kinetic_energy": "O 83%"}, {"frequency_cm-1": 261, "symmetry": "Au", "relative_intensity": 13, "raman_active": false, "kinetic_energy": "O 86%"}, {"frequency_cm-1": 289, "symmetry": "Au", "relative_intensity": 10, "raman_active": false, "kinetic_energy": "O 82%, B 15%"}, {"frequency_cm-1": 294, "symmetry": "Ag", "relative_intensity": null, "raman_active": true, "kinetic_energy": "O 90%"}, {"frequency_cm-1": 319, "symmetry": "Ag", "relative_intensity": null, "raman_active": true, "kinetic_energy": "O 86%"}, {"frequency_cm-1": 319, "symmetry": "Au", "relative_intensity": 9, "raman_active": false, "kinetic_energy": "O 89%"}, {"frequency_cm-1": 334, "symmetry": "Au", "relative_intensity": 1, "raman_active": false, "kinetic_energy": "O 96%"}, {"frequency_cm-1": 336, "symmetry": "Ag", "relative_intensity": null, "raman_active": true, "kinetic_energy": "O 91%"}, {"frequency_cm-1": 343, "symmetry": "Ag", "relative_intensity": null, "raman_active": true, "kinetic_energy": "O 89%"}, {"frequency_cm-1": 368, "symmetry": "Ag", "relative_intensity": null, "raman_active": true, "kinetic_energy": "O 82%, B 16%"}, {"frequency_cm-1": 384, "symmetry": "Au", "relative_intensity": 0, "raman_active": false, "kinetic_energy": "O 90%"}, {"frequency_cm-1": 385, "symmetry": "Au", "relative_intensity": 9, "raman_active": false, "kinetic_energy": "O 92%"}, {"frequency_cm-1": 393, "symmetry": "Ag", "relative_intensity": null, "raman_active": true, "kinetic_energy": "O 88%"}, {"frequency_cm-1": 412, "symmetry": "Ag", "relative_intensity": null, "raman_active": true, "kinetic_energy": "O 93%"}, {"frequency_cm-1": 424, "symmetry": "Au", "relative_intensity": 1, "raman_active": false, "kinetic_energy": "O 92%"}, {"frequency_cm-1": 433, "symmetry": "Ag", "relative_intensity": null, "raman_active": true, "kinetic_energy": "O 88%"}, {"frequency_cm-1": 437, "symmetry": "Au", "relative_intensity": 3, "raman_active": false, "kinetic_energy": "O 92%"}, {"frequency_cm-1": 455, "symmetry": "Ag", "relative_intensity": null, "raman_active": true, "kinetic_energy": "O 87%"}, {"frequency_cm-1": 471, "symmetry": "Au", "relative_intensity": 3, "raman_active": false, "kinetic_energy": "O 88%"}, {"frequency_cm-1": 494, "symmetry": "Au", "relative_intensity": 13, "raman_active": false, "kinetic_energy": "O 92%"}, {"frequency_cm-1": 510, "symmetry": "Ag", "relative_intensity": null, "raman_active": true, "kinetic_energy": "O 86%"}, {"frequency_cm-1": 526, "symmetry": "Ag", "relative_intensity": null, "raman_active": true, "kinetic_energy": "O 89%"}, {"frequency_cm-1": 530, "symmetry": "Ag", "relative_intensity": null, "raman_active": true, "kinetic_energy": "O 84%, B 16%"}, {"frequency_cm-1": 550, "symmetry": "Au", "relative_intensity": 3, "raman_active": false, "kinetic_energy": "O 86%"}, {"frequency_cm-1": 554, "symmetry": "Au", "relative_intensity": 4, "raman_active": false, "kinetic_energy": "O 92%"}, {"frequency_cm-1": 572, "symmetry": "Ag", "relative_intensity": null, "raman_active": true, "kinetic_energy": "O 86%"}, {"frequency_cm-1": 588, "symmetry": "Au", "relative_intensity": 2, "raman_active": false, "kinetic_energy": "O 88%"}, {"frequency_cm-1": 596, "symmetry": "Au", "relative_intensity": 7, "raman_active": false, "kinetic_energy": "O 85%, B 15%"}, {"frequency_cm-1": 606, "symmetry": "Au", "relative_intensity": 4, "raman_active": false, "kinetic_energy": "O 85%"}, {"frequency_cm-1": 609, "symmetry": "Ag", "relative_intensity": null, "raman_active": true, "kinetic_energy": "O 90%"}, {"frequency_cm-1": 622, "symmetry": "Ag", "relative_intensity": null, "raman_active": true, "kinetic_energy": "O 71%, B 29%"}, {"frequency_cm-1": 634, "symmetry": "Ag", "relative_intensity": null, "raman_active": true, "kinetic_energy": "O 85%"}, {"frequency_cm-1": 637, "symmetry": "Ag", "relative_intensity": null, "raman_active": true, "kinetic_energy": "O 78%, B 22%"}, {"frequency_cm-1": 649, "symmetry": "Au", "relative_intensity": 20, "raman_active": false, "kinetic_energy": "O 68%, B 32%"}, {"frequency_cm-1": 665, "symmetry": "Au", "relative_intensity": 17, "raman_active": false, "kinetic_energy": "O 54%, B 46%"}, {"frequency_cm-1": 692, "symmetry": "Au", "relative_intensity": 21, "raman_active": false, "kinetic_energy": "O 58%, B 42%"}, {"frequency_cm-1": 699, "symmetry": "Ag", "relative_intensity": null, "raman_active": true, "kinetic_energy": "B 54%, O 46%"}, {"frequency_cm-1": 707, "symmetry": "Au", "relative_intensity": 16, "raman_active": false, "kinetic_energy": "O 77%, B 23%"}, {"frequency_cm-1": 729, "symmetry": "Ag", "relative_intensity": null, "raman_active": true, "kinetic_energy": "O 61%, B 39%"}, {"frequency_cm-1": 732, "symmetry": "Ag", "relative_intensity": null, "raman_active": true, "kinetic_energy": "O 76%, B 24%"}, {"frequency_cm-1": 736, "symmetry": "Au", "relative_intensity": 7, "raman_active": false, "kinetic_energy": "O 72%, B 28%"}, {"frequency_cm-1": 748, "symmetry": "Au", "relative_intensity": 57, "raman_active": false, "kinetic_energy": "O 56%, B 44%"}, {"frequency_cm-1": 802, "symmetry": "Au", "relative_intensity": 34, "raman_active": false, "kinetic_energy": "O 60%, B 40%", "motion": "stretches B–O"}, {"frequency_cm-1": 818, "symmetry": "Ag", "relative_intensity": null, "raman_active": true, "kinetic_energy": "O 72%, B 28%", "motion": "stretches B–O"}, {"frequency_cm-1": 823, "symmetry": "Ag", "relative_intensity": null, "raman_active": true, "kinetic_energy": "O 55%, B 45%", "motion": "stretches B–O"}, {"frequency_cm-1": 844, "symmetry": "Ag", "relative_intensity": null, "raman_active": true, "kinetic_energy": "O 54%, B 46%", "motion": "stretches B–O"}, {"frequency_cm-1": 849, "symmetry": "Au", "relative_intensity": 72, "raman_active": false, "kinetic_energy": "B 52%, O 48%", "motion": "stretches B–O"}, {"frequency_cm-1": 864, "symmetry": "Au", "relative_intensity": 29, "raman_active": false, "kinetic_energy": "O 60%, B 40%", "motion": "stretches B–O"}, {"frequency_cm-1": 903, "symmetry": "Ag", "relative_intensity": null, "raman_active": true, "kinetic_energy": "O 59%, B 41%", "motion": "stretches B–O"}, {"frequency_cm-1": 926, "symmetry": "Ag", "relative_intensity": null, "raman_active": true, "kinetic_energy": "O 58%, B 42%", "motion": "stretches B–O"}, {"frequency_cm-1": 929, "symmetry": "Au", "relative_intensity": 40, "raman_active": false, "kinetic_energy": "B 55%, O 45%", "motion": "stretches B–O"}, {"frequency_cm-1": 950, "symmetry": "Au", "relative_intensity": 100, "raman_active": false, "kinetic_energy": "B 72%, O 28%", "motion": "stretches B–O"}, {"frequency_cm-1": 961, "symmetry": "Ag", "relative_intensity": null, "raman_active": true, "kinetic_energy": "B 64%, O 36%", "motion": "stretches B–O"}, {"frequency_cm-1": 973, "symmetry": "Au", "relative_intensity": 81, "raman_active": false, "kinetic_energy": "O 51%, B 49%", "motion": "stretches B–O"}, {"frequency_cm-1": 978, "symmetry": "Ag", "relative_intensity": null, "raman_active": true, "kinetic_energy": "B 58%, O 41%", "motion": "stretches B–O"}, {"frequency_cm-1": 1003, "symmetry": "Ag", "relative_intensity": null, "raman_active": true, "kinetic_energy": "B 61%, O 38%", "motion": "stretches B–O"}, {"frequency_cm-1": 1014, "symmetry": "Au", "relative_intensity": 29, "raman_active": false, "kinetic_energy": "B 68%, O 32%", "motion": "stretches B–O"}, {"frequency_cm-1": 1044, "symmetry": "Au", "relative_intensity": 78, "raman_active": false, "kinetic_energy": "O 68%, B 32%", "motion": "stretches B–O"}, {"frequency_cm-1": 1069, "symmetry": "Ag", "relative_intensity": null, "raman_active": true, "kinetic_energy": "B 68%, O 32%", "motion": "stretches B–O"}, {"frequency_cm-1": 1083, "symmetry": "Au", "relative_intensity": 50, "raman_active": false, "kinetic_energy": "B 66%, O 34%", "motion": "stretches B–O"}, {"frequency_cm-1": 1088, "symmetry": "Ag", "relative_intensity": null, "raman_active": true, "kinetic_energy": "B 50%, O 49%", "motion": "stretches B–O"}, {"frequency_cm-1": 1110, "symmetry": "Ag", "relative_intensity": null, "raman_active": true, "kinetic_energy": "B 60%, O 40%", "motion": "stretches B–O"}, {"frequency_cm-1": 1135, "symmetry": "Au", "relative_intensity": 57, "raman_active": false, "kinetic_energy": "B 61%, O 39%", "motion": "stretches B–O"}, {"frequency_cm-1": 1166, "symmetry": "Ag", "relative_intensity": null, "raman_active": true, "kinetic_energy": "B 77%, O 23%", "motion": "stretches B–O"}, {"frequency_cm-1": 1181, "symmetry": "Au", "relative_intensity": 93, "raman_active": false, "kinetic_energy": "B 78%, O 22%", "motion": "stretches B–O"}, {"frequency_cm-1": 1271, "symmetry": "Au", "relative_intensity": 36, "raman_active": false, "kinetic_energy": "B 66%, O 34%", "motion": "stretches B–O"}, {"frequency_cm-1": 1278, "symmetry": "Ag", "relative_intensity": null, "raman_active": true, "kinetic_energy": "B 65%, O 35%", "motion": "stretches B–O"}, {"frequency_cm-1": 1374, "symmetry": "Au", "relative_intensity": 89, "raman_active": false, "kinetic_energy": "B 72%, O 28%", "motion": "stretches B–O"}, {"frequency_cm-1": 1387, "symmetry": "Ag", "relative_intensity": null, "raman_active": true, "kinetic_energy": "B 73%, O 27%", "motion": "stretches B–O"}]}, "structure": {"cell": {"a": 6.132, "b": 6.394, "c": 7.46, "alpha": 102.54, "beta": 97.26, "gamma": 102.51}, "sites": [["Dy", "2i", 0.0489, 0.0912, 0.2862], ["Dy", "2i", 0.387, 0.6764, 0.3586], ["B", "2i", 0.1251, 0.3562, 0.6506], ["B", "2i", 0.1611, 0.6819, 0.9264], ["B", "2i", 0.2318, 0.334, 0.9808], ["B", "2i", 0.4957, 0.1464, 0.1909], ["O", "2i", 0.0046, 0.79, 0.0205], ["O", "2i", 0.0373, 0.5368, 0.7479], ["O", "2i", 0.0805, 0.8183, 0.4458], ["O", "2i", 0.2635, 0.2628, 0.7887], ["O", "2i", 0.275, 0.5722, 0.0402], ["O", "2i", 0.2798, 0.4066, 0.5235], ["O", "2i", 0.3114, 0.8688, 0.8782], ["O", "2i", 0.3623, 0.2838, 0.1439], ["O", "2i", 0.4315, 0.045, 0.3254]], "relaxed_in": "r²SCAN", "starting_structure": "a measured one from the Crystallography Open Database"}, "ground_state": {"method": "r²SCAN", "program": "our DFT code", "energy_above_hull_meV_per_atom": 17, "magnetic_order_without_4f_moments": "none"}, "notes_on_the_results": {"notes": ["The second strongest line, at 1181 cm⁻¹, is 93% as strong as the strongest, so a small error could make them change places.", "The Born charges, as means over directions and each element's atoms, are 3.85 for Dy, 2.45 for B and −1.94 for O. A line's dipole needn't follow from the mean Born charges, since their principal values run from 1.23 to 3.19 for B and from −2.88 to −1.13 for O."]}, "run_times": {"this_property": ["Our DFT code, r²SCAN DFPT Γ-point phonons, permittivity and Born charges with their ground state (30 atoms, 36 k-points): 24 min on 16 vCPUs (AMD EPYC)."]}}